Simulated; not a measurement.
{"formula": "La2CuP2O", "space_group": "C2/m", "property": "dielectric response", "method": {"name": "r²SCAN perturbation theory, at 0 K", "program": "dft", "known_error": "In our tests against measurements, in r²SCAN, electronic permittivities were typically 5% off (81 crystals)."}, "notes": ["The remaining notes are on the crystal's structure and ground state.", "r²SCAN puts Cu's and Ag's filled d levels too high, so such a compound's gap is typically 0.6 to 1.1 eV too narrow, and can close."], "caution": "Some of these results are doubtful; see the notes after them.", "values": {"static_permittivity": null, "electronic_permittivity": null, "ionic_permittivity": null, "refractive_index": null, "principal_refractive_indices": null, "birefringence": null, "reflectance_below_the_gap": null, "electronic_polarisability_Å3_per_formula_unit": null, "static_permittivity_tensor": null, "electronic_permittivity_tensor": null, "born_charges_e": null, "infrared_active_frequencies_cm-1": null, "permittivity_that_each_adds": null, "other_optical_frequencies_cm-1": null, "highest_polar_longitudinal_frequency_cm-1": null}, "structure": {"cell": {"a": 15.122, "b": 4.153, "c": 10.043, "beta": 129.88}, "sites": [["La", "4i", 0.1287, 0, 0.4516], ["La", "4i", 0.173, 0, 0.1131], ["Cu", "4i", 0.4056, 0, 0.1897], ["P", "4i", 0.1437, 0, 0.7737], ["P", "4i", 0.4651, 0, 0.8632], ["O", "4i", 0.2776, 0, 0.424]], "relaxed_in": "r²SCAN", "starting_structure": "a guess, made by putting other elements into another crystal's structure, and relaxing or resizing it with learned potentials"}, "ground_state": {"method": "r²SCAN", "program": "dft", "energy_above_hull_meV_per_atom": 0, "magnetic_order": "none"}, "notes_on_the_results": {"notes": ["The k-mesh may be coarse for the vibrations. It wasn't refined further, since a small error in their forces would change the static permittivity by under 4%.", "The numbers that follow are only as calculated, and are too unsure to count as results. In r²SCAN the gap is only 0.07 eV, under our limit of 0.1 eV, below which the response to a field may not be converged.", "Electronic permittivity ε∞, with the ions held: 17.16 along b, and from 9.07 to 16.90 in the plane of a and c, with a mean of 14.37. Well below the gap and above the vibrations, the mean gives a refractive index of 3.791, and the birefringence is 1.132. The least direct gap is only 0.19 eV in r²SCAN, whose gaps are usually too narrow, so the electronic permittivity and the figures that grow with it may be too large. In our tests r²SCAN's ε∞ was 7% above measurement in GaAs, but 29% in Cu₂O, whose band edge has d states.", "Born charges in e, as means over directions: La1 +4.66 (principal values +4.26, +4.35 and +5.38), La2 +4.17 (principal values +2.90, +4.77 and +4.84), Cu +0.05 (principal values −0.30, +0.04 and +0.43), P1 −3.06 (principal values −3.40, −3.06 and −2.71), P2 −2.42 (principal values −2.99, −2.75 and −1.51), O −3.41 (principal values −3.89, −3.56 and −2.79).", "Static permittivity, with the ions free and the cell held: 29.8 along b, and from 21.5 to 29.2 in the plane of a and c, with a mean of 26.8. Of the 12.4 that the ions add to the mean permittivity, 2.24 comes from the vibration at 179 cm⁻¹ (kinetic energy 70% P and 26% La), 2.21 from that at 181 cm⁻¹ (85% P and 15% La) and 1.53 from that at 256 cm⁻¹ (69% P and 22% Cu). The lowest vibration that adds 0.1 or more is at 87 cm⁻¹ (72% La and 18% Cu), and adds 0.63. The polar vibrations' mean frequency, weighted by what each adds and taken over inverse squares, is 171 cm⁻¹.", "Optical vibrations at Γ, without the longitudinal shift, run from 80 to 445 cm⁻¹, and number 33. The lowest optical vibration's kinetic energy is 60% P, 25% La and 15% Cu, and the highest one's 97% P. With the field that a long polar wave brings, the polar vibrations reach 429 cm⁻¹ at most, so the highest frequency is still the 445 of one that isn't polar."]}, "run_times": {"this_property": ["r²SCAN DFPT Γ-point phonons, permittivity and Born charges with their ground state (12 atoms, 160 k-points, 1,080-point k-mesh for the density and further k-points of its own for the field's response): 4.2 min on 16 vCPUs (AMD EPYC)."]}}